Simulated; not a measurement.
{"formula": "YbCdGe", "space_group": "P-62m", "property": "relaxed structure and formation energy", "method": {"name": "r²SCAN", "program": "dft", "known_error": "On alloys and other crystals with few anions or none in our tests, it missed measured formation enthalpies by 0.05 eV per atom and volumes by 1.5% on average."}, "notes": ["A learned potential took the relaxation's first steps, and DFT finished it. No distortion of lower symmetry was looked for, except any that an order of spins or orbitals brings, so the crystal may be unstable against one.", "The hull is built from a list of measured and predicted phases of these elements, in the same method. Most of those were relaxed by a learned potential and then loosely by DFT, which in a few left the potential's cell as it was.", "A label such as Ge1 counts that element's sites, in the structure's order.", "The formation energy is relative to fcc Yb, hcp Cd and diamond Ge.", "r²SCAN binds trivalent Yb too weakly, by about 0.6 eV for each Yb atom beyond its usual error, and divalent YbCl₂ by 0.4, in our tests against measurement. It also puts Yb's filled 4f levels too high, which narrows the gap of a compound of divalent Yb or closes it."], "caution": "Some of these results are doubtful; see the notes after them.", "structure": {"cell": {"a": 7.264, "c": 4.382}, "sites": [["Yb", "3f", 0.4152, 0, 0], ["Cd", "3g", 0.7472, 0, 0.5], ["Ge", "1a", 0, 0, 0], ["Ge", "2d", "1/3", "2/3", 0.5]], "relaxed_in": "r²SCAN", "before_relaxation": {"source": "a calculated one from the Materials Project", "space_group": "P-62m", "cell": {"a": 7.296, "c": 4.447}, "sites": [["Yb", "3f", 0.4216, 0, 0], ["Cd", "3g", 0.7444, 0, 0.5], ["Ge", "1a", 0, 0, 0], ["Ge", "2d", "1/3", "2/3", 0.5]]}}, "values": {"formation_energy_eV_per_atom": -0.603, "energy_above_hull_meV_per_atom": 0, "cohesive_energy_eV_per_atom": 2.93, "band_gap_eV": 0.0, "states_at_fermi_level_per_eV_per_atom": 0.15, "unenhanced_sommerfeld_coefficient_mJ_per_K2_per_mol_of_atoms": 0.36, "density_g_per_cm3": 8.91, "volume_Å3_per_atom": 22.25, "magnetic_order": "none", "formation_energy_with_spin_orbit_eV_per_atom": -0.599, "band_gap_with_spin_orbit_eV": 0.0, "states_at_fermi_level_with_spin_orbit_per_eV_per_atom": null, "dimensions_of_bonding": 3, "is_polar": false, "nearest_neighbours_Å": {"Cd–Ge": 2.76, "Yb–Ge": 3.02}, "neighbours": {"Yb": "5 Ge (1 at 3.02 and 4 at 3.09 Å), 6 Cd (2 at 3.26 and 4 at 3.42 Å) and 4 Yb at 3.79 Å", "Cd": "4 Ge (2 at 2.76 and 2 at 2.86 Å), 2 Cd at 3.18 Å and 6 Yb (2 at 3.26 and 4 at 3.42 Å)", "Ge1": "6 Cd at 2.86 Å and 3 Yb at 3.02 Å", "Ge2": "3 Cd at 2.76 Å and 6 Yb at 3.09 Å"}, "lowest_mixture_of_other_formulas": [{"formula": "Yb2CdGe2", "space_group": "P4/mbm", "share_of_atoms": 0.614, "formation_energy_eV_per_atom": -0.672, "structure_is_from": "the Materials Project"}, {"formula": "YbCd6", "space_group": "I23", "share_of_atoms": 0.246, "formation_energy_eV_per_atom": -0.228, "structure_is_from": "the Materials Project"}, {"formula": "Yb3Ge5", "space_group": "P-62m", "share_of_atoms": 0.14, "formation_energy_eV_per_atom": -0.66, "structure_is_from": "the Materials Project"}], "energy_above_that_mixture_meV_per_atom": -42}, "notes_on_the_results": {"notes": ["The values with spin–orbit coupling rest on a further run, with no atom moved. All the others leave it out. The states vary steeply with energy near the Fermi level, so their average can be far from the density at that level itself.", "The states at the Fermi level are averaged over about 0.1 eV. Its bands overlap so little that this average may be what gives it most of them, so they and the Sommerfeld coefficient are only rough.", "Learned potentials relaxed some other structures of this formula and put them higher, and DFT didn't calculate them, so one may still be lower. The nearest is in space group Pnma, and is estimated to lie about 20 meV per atom higher.", "The relaxed crystal is itself among the listed phases, one from the Materials Project, and the Materials Project or the COD lists a sample in its space group.", "No lower state came from starting with parallel spins.", "It has no gap, as the valence and conduction bands overlap, by at least 0.17 eV.", "With spin–orbit coupling it has no gap, as the valence and conduction bands overlap by at least 0.04 eV. Without it there is none, as they overlap by at least 0.17 eV. The two overlaps come from different k-points, so a change in them needn't all be the coupling's.", "Its bands, in r²SCAN, touch or overlap only slightly, and that functional can close a real gap."]}, "run_times": {"relaxation_and_ground_state": ["r²SCAN single point, 5 runs (9 atoms): from 28 s (200 k-points, light settings) to 1.8 min (200 k-points, spin-polarised, light settings) on 4 vCPUs (AMD EPYC), summing to 4.5 min.", "r²SCAN relaxation (9 atoms, 225 k-points, 5 steps): 2.8 min on 4 vCPUs (AMD EPYC).", "r²SCAN single point with band energies, 2 runs (9 atoms, 324 k-points): 25 s (bands at 116 k-points) and 45 s (bands at 308 k-points) on 16 vCPUs (AMD EPYC).", "r²SCAN single point with band energies, 2 runs (9 atoms, 324 k-points): 60 s (bands at 18 k-points) and 67 s (bands at 27 k-points) on 4 vCPUs (AMD EPYC).", "r²SCAN single point with density of states (9 atoms, 112 k-points, 896-point k-mesh for the density of states): 58 s on 4 vCPUs (AMD EPYC).", "r²SCAN+SOC single point with density of states (9 atoms, 112 k-points, 896-point k-mesh for the density of states): 2.3 min on 16 vCPUs (AMD EPYC).", "r²SCAN+SOC single point with band energies (9 atoms, 112 k-points, bands at 10 k-points): 63 s on 16 vCPUs (AMD EPYC).", "Together these used 1.9 vCPU-hours."]}}